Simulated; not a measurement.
{"formula": "HgGa2Se2S2", "space_group": "C2", "property": "relaxed structure and formation energy", "method": {"name": "r²SCAN+rVV10", "program": "dft"}, "notes": ["A learned potential took the relaxation's first steps, and DFT finished it. No distortion of lower symmetry was looked for, except any that an order of spins or orbitals brings, so the crystal may be unstable against one.", "The values with spin–orbit coupling rest on a further run, with no atom moved. All the others leave it out.", "The hull is built from a list of measured and predicted phases of these elements, in the same method. Most of those were relaxed by a learned potential and then loosely by DFT, which in a few left the potential's cell as it was.", "A label such as Ga1 counts that element's sites, in the structure's order.", "Our list of phases has no other structure of this formula, so none was compared.", "The gap in r²SCAN+rVV10 is typically 20 to 30% too narrow, by our tests."], "structure": {"cell": {"a": 7.899, "b": 10.464, "c": 5.607, "beta": 133.72}, "sites": [["Hg", "2a", 0, 0, 0], ["Ga", "2a", 0, 0.4978, 0], ["Ga", "2b", 0, 0.256, 0.5], ["Se", "4c", 0.2172, 0.6425, 0.4627], ["S", "4c", 0.2245, 0.3644, 0.991]], "relaxed_in": "r²SCAN+rVV10", "before_relaxation": {"source": "a calculated one from the Open Quantum Materials Database", "space_group": "C2", "cell": {"a": 8.008, "b": 10.686, "c": 5.687, "beta": 133.55}, "sites": [["Hg", "2a", 0, 0, 0], ["Ga", "2a", 0, 0.4963, 0], ["Ga", "2b", 0, 0.2555, 0.5], ["Se", "4c", 0.2183, 0.6405, 0.4621], ["S", "4c", 0.2218, 0.3641, 0.9862]]}}, "values": {"formation_energy_eV_per_atom": -0.634, "energy_above_hull_meV_per_atom": 3, "cohesive_energy_eV_per_atom": 3.26, "band_gap_eV": 1.64, "gap_is_direct": true, "least_direct_gap_eV": 1.64, "density_g_per_cm3": 5.57, "volume_Å3_per_atom": 23.93, "magnetic_order": "none", "formation_energy_with_spin_orbit_eV_per_atom": -0.638, "band_gap_with_spin_orbit_eV": 1.6, "least_direct_gap_with_spin_orbit_eV": 1.6, "dimensions_of_bonding": 3, "is_polar": true, "nearest_neighbours_Å": {"Ga–S": 2.28, "Ga–Se": 2.41, "Hg–S": 2.57}, "neighbours": {"Hg": "2 S at 2.57 Å and 2 Se at 2.64 Å [HgS₂Se₂ tetrahedron, angles 105 to 113°]", "Ga1": "2 S at 2.28 Å and 2 Se at 2.41 Å [GaS₂Se₂ tetrahedron, angles 102 to 115°]", "Ga2": "2 S at 2.29 Å and 2 Se at 2.41 Å [GaS₂Se₂ tetrahedron, angles 104 to 121°]", "Se": "2 Ga at 2.41 Å and 1 Hg at 2.64 Å", "S": "2 Ga at 2.28 and 2.29 Å (111° apart) and 1 Hg at 2.57 Å"}, "shortest_distances_of_other_pairs_Å": {"Ga–Ga": 3.78, "Hg–Ga": 3.83}, "lowest_mixture_of_other_formulas": [{"formula": "HgGa2S4", "space_group": "I-4", "share_of_atoms": 0.5, "formation_energy_eV_per_atom": -0.678, "structure_is_from": "the Materials Project"}, {"formula": "HgGa2Se4", "space_group": "I-4", "share_of_atoms": 0.5, "formation_energy_eV_per_atom": -0.596, "structure_is_from": "the Materials Project"}], "energy_above_that_mixture_meV_per_atom": 3}, "notes_on_the_results": {"notes": ["Through its 2 Se and 2 S, Hg shares corners with 8 Ga. Through its 2 Se and 2 S, each Ga shares corners with 4 Hg and 4 Ga (Ga–S/Se–Ga 109 to 111°).", "The formation energy is relative to solid Hg, α-Ga, trigonal Se and orthorhombic S₈.", "No moments survive from a start with parallel spins.", "The band gap is direct, at Γ."], "on_the_method": {"known_error": "On compounds with a large volume per atom in our tests, it missed measured formation enthalpies by 0.06 eV per atom and volumes by 1.7% on average. Its competing phases and elements may have used any of our builds. Put on one zero, their energies agreed within 0.13 meV per atom in nine of ten, but about one magnetic run in fifty ended in another state."}}, "run_times": {"relaxation_and_ground_state": ["The learned potential PET-MAD, first guess at the structure, which DFT may not use (7 atoms): 11 s on 4 vCPUs (Intel Xeon).", "r²SCAN+rVV10 single point, 3 runs (7 atoms): from 10 s (36 k-points) to 29 s (245 k-points) on 4 vCPUs (Intel Xeon), summing to 62 s.", "r²SCAN+rVV10 relaxation (7 atoms, 60 k-points, 7 steps): 35 s on 4 vCPUs (Intel Xeon).", "r²SCAN+rVV10 single point with band energies (7 atoms, 60 k-points, bands at 121 k-points): 13 s on 16 vCPUs (Intel Xeon).", "r²SCAN+rVV10 single point with band energies (7 atoms, 60 k-points, bands at 5 k-points): 13 s on 4 vCPUs (Intel Xeon).", "r²SCAN+rVV10+SOC single point with band energies (7 atoms, 36 k-points, bands at 10 k-points): 5 s on 16 vCPUs (AMD EPYC).", "Together these used 13 vCPU-minutes."]}}